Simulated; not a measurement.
{"formula": "PbV2(P2O7)2", "space_group": "P-1", "property": "relaxed structure and formation energy", "method": {"name": "r²SCAN+U (U = 1 eV on V)", "program": "our DFT code", "known_error": "On oxides and halides with a U in our tests, it missed measured formation enthalpies by 0.03 eV per atom and volumes by 1% on average. Its competing phases and elements may have used any of our builds. Put on one zero, their energies agreed within 0.13 meV per atom in nine of ten, but about one magnetic run in fifty ended in another state."}, "notes": ["A learned potential took the relaxation's first steps, and DFT finished it. No distortion of lower symmetry was looked for, except any that an order of spins or orbitals brings, so the crystal may be unstable against one.", "The values with spin–orbit coupling rest on a further run, with no atom moved and the spins started along c. All the others leave it out. In our tests on six compounds, our DFT code and VASP differed by 0.01 eV per atom on average in the coupling's effect on the formation energy.", "The hull is built from a list of measured and predicted phases of these elements, in the same method. Most of those were relaxed by a learned potential and then loosely by DFT, which in a few left the potential's cell as it was.", "The energies of the metals with a U, and of O₂, F₂ and Cl₂, each have a shift that is fitted to measured formation enthalpies.", "A label such as V1 counts that element's sites, in the structure's order.", "The formation energy is relative to fcc Pb, V's fitted energy, black P (measured enthalpies usually start from red P or else from white P, which lies higher) and O₂'s fitted energy.", "Our list of phases has no other structure of this formula, so none was compared.", "In our tests on oxides, the gap in r²SCAN with a U missed measured ones by 0.5 eV on average, and was about as often too wide as too narrow.", "r²SCAN+U can choose the wrong magnetic order, or give one to a crystal that really has none."], "caution": "Some of these results are doubtful; see the notes after them.", "structure": {"cell": {"a": 4.821, "b": 7.137, "c": 7.925, "alpha": 89.37, "beta": 87.33, "gamma": 73.77}, "sites": [["Pb", "1a", 0, 0, 0], ["V", "1b", 0, 0, 0.5], ["V", "1e", 0.5, 0.5, 0], ["P", "2i", 0.0248, 0.3864, 0.2498], ["P", "2i", 0.3831, 0.2259, 0.7048], ["O", "2i", 0.0835, 0.2063, 0.3565], ["O", "2i", 0.1262, 0.6474, 0.9104], ["O", "2i", 0.1804, 0.0945, 0.7082], ["O", "2i", 0.2, 0.4411, 0.6496], ["O", "2i", 0.2948, 0.4473, 0.2063], ["O", "2i", 0.3781, 0.8285, 0.4288], ["O", "2i", 0.4811, 0.2395, 0.8856]], "relaxed_in": "r²SCAN+U (U = 1 eV on V)", "before_relaxation": {"source": "a measured one from the Crystallography Open Database", "space_group": "P-1", "cell": {"a": 4.804, "b": 7.113, "c": 7.898, "alpha": 89.78, "beta": 87.38, "gamma": 73.9}, "sites": [["Pb", "1a", 0, 0, 0], ["V", "1b", 0, 0, 0.5], ["V", "1e", 0.5, 0.5, 0], ["P", "2i", 0.0272, 0.3842, 0.249], ["P", "2i", 0.3817, 0.2294, 0.7022], ["O", "2i", 0.088, 0.2023, 0.3526], ["O", "2i", 0.125, 0.6486, 0.9108], ["O", "2i", 0.178, 0.0956, 0.7047], ["O", "2i", 0.197, 0.4433, 0.6481], ["O", "2i", 0.297, 0.4457, 0.2066], ["O", "2i", 0.376, 0.8236, 0.4291], ["O", "2i", 0.474, 0.2435, 0.8837]]}}, "values": {"formation_energy_eV_per_atom": -2.476, "energy_above_hull_meV_per_atom": 0, "band_gap_eV": 1.54, "gap_is_direct": false, "least_direct_gap_eV": 1.56, "density_g_per_cm3": 4.17, "volume_Å3_per_atom": 12.45, "magnetic_order": "ferromagnetic", "kind_of_order_is_decided_in_this_method": false, "net_moment_μB_per_formula_unit": 4.0, "formation_energy_with_spin_orbit_eV_per_atom": -2.458, "band_gap_with_spin_orbit_eV": 1.54, "dimensions_of_bonding": 3, "is_polar": false, "nearest_neighbours_Å": {"P–O": 1.5, "V–O": 1.95, "Pb–O": 2.52}, "neighbours": {"Pb": "6 O (2 at 2.52, 2 at 2.58 and 2 at 2.79 Å) [4 more O at 3.29 to 3.33 Å]", "V1 and V2": "6 O at 1.95 to 2.10 Å [VO₆ octahedron]", "P1 and P2": "4 O at 1.50 to 1.61 Å", "O1, O5 and O6": "1 P at 1.50 to 1.51 Å and 1 V at 1.95 to 1.97 Å (P–O–V 137 to 158°)", "O2, O3 and O7": "1 P at 1.53 to 1.55 Å, 1 V at 1.98 to 2.10 Å (P–O–V 124 to 131°) and 1 Pb at 2.52 to 2.79 Å", "O4": "2 P at 1.59 and 1.61 Å (132° apart)"}, "shortest_distances_of_other_pairs_Å": {"Pb–V": 3.71}, "lowest_mixture_of_other_formulas": [{"formula": "VPO4", "space_group": "Cmcm", "share_of_atoms": 0.429, "formation_energy_eV_per_atom": -2.574, "structure_is_from": "the Materials Project"}, {"formula": "VP3O9", "space_group": "Cc", "share_of_atoms": 0.309, "formation_energy_eV_per_atom": -2.471, "structure_is_from": "the Materials Project"}, {"formula": "Pb2P2O7", "space_group": "P-1", "share_of_atoms": 0.262, "formation_energy_eV_per_atom": -2.235, "structure_is_from": "the Materials Project"}], "energy_above_that_mixture_meV_per_atom": -22}, "measured": ["Measured at an unlisted temperature: a = 4.804 Å, b = 7.113 Å, c = 7.898 Å, α = 89.78°, β = 87.38° and γ = 73.90° (Boudin et al., Journal of Materials Chemistry, 1994; COD 1001670). The relaxed volume is 1.0% larger. In the measured cell, the relaxed fractional coordinates put every atom within 0.05 Å of its measured place.", "Measured: volume 12.33 Å³/atom (diffraction)."], "notes_on_the_results": {"notes": ["Another state ties with parallel spins, which are shown by convention.", "Through its 6 O, Pb shares edges with 2 V, and corners with 2 V and 6 P. Through its 6 O, V1 shares corners with 2 Pb and 6 P. Through its 6 O, V2 shares edges with 2 Pb, and corners with 6 P. Through its 4 O, P1 shares corners with 1 Pb, 3 V and 1 P (P–O–P 132°). Through its 4 O, P2 shares corners with 2 Pb, 3 V and 1 P (P–O–P 132°).", "The magnetic order is undecided, since the lowest states are too close to rank with confidence.", "The gap depends on the order: in r²SCAN+U and on the same k-points, another state, with opposed spins and no net moment, has a gap that is 0.12 eV wider.", "Occupations of the d shells' natural orbitals, out of 1 for each spin, with U = 1 eV on V: V1, majority 0.99 × 2, 0.24, 0.19, 0.13 and minority 0.20, 0.17, 0.10, 0.07, 0.06; V2, majority 0.99 × 2, 0.25, 0.19, 0.14 and minority 0.21, 0.18, 0.10, 0.07, 0.05.", "The electrons with a U may settle in several states, and this is the lowest that a search found in this cell.", "The band gap is indirect, from the zone-boundary point k = (0.5, 0.5, 0) to a point near k = (0.24, 0.07, −0.44). Both edges of the gap belong to the majority spin. The least direct gap within one spin lies at the zone-boundary point k = (0.5, 0.5, 0). Here k is in the reciprocal axes of the conventional cell."]}, "run_times": {"relaxation_and_ground_state": ["The learned potential PET-OMat, first guess at the structure, which DFT may not use (21 atoms): 20 s on 4 vCPUs (AMD EPYC).", "Our DFT code, r²SCAN+U single point, 23 runs (spin-polarised): from 9 s (21 atoms, 45 k-points, light settings) to 57 s (42 atoms, 96 k-points) on 16 vCPUs (AMD EPYC), summing to 8.9 min.", "Our DFT code, r²SCAN+U single point, 3 runs (21 atoms, light settings): from 15 s (45 k-points) to 19 s (24 k-points, spin-polarised) on 4 vCPUs (AMD EPYC), summing to 50 s.", "Our DFT code, r²SCAN+U search for the lowest filling of the orbitals, 2 runs (21 atoms, 12 k-points, spin-polarised, light settings): 21 to 75 s each on 4 vCPUs (AMD EPYC).", "Our DFT code, r²SCAN+U relaxation (21 atoms, 40 k-points, spin-polarised, 7 steps): 37 s on 16 vCPUs (AMD EPYC).", "Our DFT code, r²SCAN+U single point with band energies, 4 runs (21 atoms, spin-polarised): from 11 s (24 k-points, bands at 21 k-points) to 42 s (192 k-points, bands at 155 k-points) on 16 vCPUs (AMD EPYC), summing to 2.0 min.", "Our DFT code, r²SCAN+U+SOC single point with band energies (21 atoms, 24 k-points, bands at 21 k-points): 1.9 min on 16 vCPUs (AMD EPYC).", "Together these used 3.8 vCPU-hours."]}}